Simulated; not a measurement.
{"formula": "Ba3Bi2TeO9", "space_group": "P-3c1", "property": "the band gap in LAK, TASK, mTASK or HLE17, semilocal stand-ins for a hybrid", "method": {"name": "a meta-GGA made for gaps, starting from the crystal as relaxed in r²SCAN", "program": "VASP 6.6.1", "settings": {"functional": "HLE17"}, "run_in": "HLE17", "in_general": "Each meta-GGA is self-consistent on the ground state's structure and magnetic order, without spin–orbit coupling. Against measured gaps, our mean signed errors for s–p semiconductors and for insulators over 4.5 eV were: TASK +0.1 and −0.5 eV, mTASK +0.4 and +0.5, LAK −0.2 and −2.4, HLE17 −0.3 and −1.7, and r²SCAN −0.6 and −2.5. All were low for oxides with empty d shells, and TASK averaged −0.7 in oxides and fluorides. VASP gives the levels, and our own scripts find the band edges. Any check in GPAW calls Libxc through a wrapper of our own for LAK and HLE17, and makes some of its PAW files afresh.", "caveats": ["HLE17's authors scaled its exchange and correlation empirically, partly to match semiconductors' measured band gaps, and this crystal may have been among those used."]}, "values": {"band_gap_in_HLE17_in_eV": 2.59, "excess_of_the_least_direct_gap_over_the_band_gap_in_HLE17_in_eV": 0.06}, "structure": {"cell": {"a": 6.212, "c": 14.819}, "sites": [["Ba", "2a", 0, 0, 0.25], ["Ba", "4d", "1/3", "2/3", 0.081], ["Bi", "4d", "1/3", "2/3", 0.3324], ["Te", "2b", 0, 0, 0], ["O", "6f", 0.4459, 0, 0.25], ["O", "12g", 0.0759, 0.2857, 0.9248]], "relaxed_in": "r²SCAN", "starting_structure": "a measured one from the Crystallography Open Database"}, "notes_on_the_results": {"notes": ["Band gap in HLE17, by VASP, on the structure that r²SCAN gave: 2.59 eV, indirect, from a point near k = (0.01, 0.23, 0.09) to a point near k = (0, 0.38, 0.27). At their nearest, the two edges' k-points lie 0.19 Å⁻¹ apart. The least direct gap is 2.65 eV, at a point near k = (0, 0.32, 0.27). Here k is in the reciprocal axes of the conventional cell.", "Band gap in r²SCAN itself, by our DFT code in the ground state: 2.61 eV, indirect, from a point near k = (0.01, 0.25, 0.11) to Γ."]}, "run_times": {"this_calculation": ["VASP, HLE17 ground state and band-edge search (30 atoms, 36 k-points): 22 min on 16 vCPUs (AMD EPYC)."]}}